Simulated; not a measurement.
{"step": "Zr(CH3)2Cp2* + H* → Zr(CH3)2(Cp)* + CpH*", "abbreviations": {"CpH": "cyclopentadiene, C5H6", "Cp": "cyclopentadienyl, C5H5"}, "face": "D0₂₃-ZrAl₃(110)", "about": "Part of a network of reactions for the thermal atomic layer deposition of ZrAl3 on itself. The slab was cut from the crystal at rev-vdW-DF2's lattice (a = 4.007, c = 17.296 Å), and is 8.6 Å thick, with its lowest 57% of atoms held and Al outermost. In rev-vdW-DF2 it had the lowest surface energy of 26 endings of 5 low-index faces that aren't polar, each in its smallest cell, at chemical potentials midway between those of the film's equilibria with its two neighbouring solids. In rev-vdW-DF2's tests of this slab with Cl, CO and an adatom, a finer k-mesh than the energies' moved an energy of adsorption by up to 0.03 eV (1.9%), a wider cell (where the site was the same) by 0.01 eV (0.7%), and more held layers by 0.05 eV (3.6%), where the percentages are of those energies' mean size. The film is taken to be this form of the crystal, though it may grow in another, or be amorphous.", "method": "Plane-wave PAW DFT in our DFT code. rev-vdW-DF2 made the structures and vibrations, from starts that learned potentials proposed, and r²SCAN+rVV10, optB88-vdW and RPBE are single points on those structures. optB88-vdW is close kin to rev-vdW-DF2, so their agreement shows little, and RPBE has no dispersion, so it binds large fragments too weakly. A star marks what is adsorbed. Each fragment is alone in its cell on a clean face, where a film that grows is crowded and rough. Energies are electronic, with no zero-point energy unless they say so. The slab is Al110Zr30, with its lowest 80 atoms held, in a cell of 2.45 nm² by 27.5 Å, with a dipole correction. Its k-mesh is 2×2 shifted for structures and 2×2 shifted for energies, which are extrapolated from a Gaussian smearing of 0.2 eV. Each energy had a search for lower electronic states. rev-vdW-DF2's also tested for a magnet, and the other methods have spin only where it found one. Wavenumbers are with the slab held still, so by the reduced mass the stretch of a bond to one of its atoms is too low, by up to about half where that atom is much the lighter. Reactants and products are each at their lowest found, and apart, from runs that aren't among those timed here. For a metal complex that any cycle doses, a whole silane, H2, O2, O3 and N2O, that is only among the forms in which it lands from the gas. Atoms count as bonded within 1.22 times the sum of their covalent radii plus 0.1 Å, and hollows of different stacking aren't told apart.", "search": "The learned potential PET-MAD began 64 scans, and refined the lowest. Another learned potential climbed from 32 copies of the lowest tops. A second search began from a low pose of Zr(CH3)2Cp2* that DFT had relaxed. DFT tried 4 of the lowest paths, and a lower one may exist. Moves between sites and conformers are taken to be faster than the step. One calculator jumped between all these structures, which is the likely cause of any warning on its trajectory's energy.", "known_errors": ["Against 15 barriers of small molecules on Ru, Rh, Ir and NiAl, derived from measurements (three are those of functionals that match molecular beams, one of them RPBE), the mean absolute error was 0.41 eV (46% of the mean size) in rev-vdW-DF2, 0.50 (55%) in r²SCAN+rVV10, 0.35 (39%) in optB88-vdW and 0.16 (18%) in RPBE. On average rev-vdW-DF2 put the 7 from the gas 0.56 eV (77%) too low, the 5 splittings on the surface 0.29 eV (31%) too low and the 3 recombinations 0.28 eV (22%) too high. In rev-vdW-DF2, 29 differences between them of over 0.2 eV (0.87 on average) were 58% off, and 86% had the right sign. So rev-vdW-DF2 missed our pass mark (0.2 eV and 25%, with differences under 50% off and 85% right in sign). RPBE met it. Trends between faces are barely tested. No measured case had a halogen, a precursor or a large ligand, or was on Mo or a silicide.", "In all 26 whole reactions that were checked against tabulated enthalpies (of metal halides, carbonyls and RuO₄), all four methods put the way from the gaseous precursor to the film too far uphill, by a mean 1.6 to 1.9 eV a molecule (47% to 57% of the mean size). Their spread doesn't show this error, and how it's shared among the steps is unknown.", "A random 162 steps were searched again on PET-MAD alone, about three times as hard and from another seed. In rev-vdW-DF2 its top was over 0.1 eV lower (about 14% of a typical barrier) in 24, and that much higher in 11. Only 10 of the lower ones were converged saddles that lead to the products, and those were at most 0.5 eV lower.", "As a test of the program alone, VASP made r²SCAN+rVV10 single points on the same structures for 1099 steps of smaller fragments without spin. Its barriers differed from our DFT code's by a mean 0.004 eV (0.6% of their mean size), and by at most 0.03."], "outcome": "On the lowest proposed path DFT couldn't converge this step's saddle, so the barrier is only an estimate, which may be too high or too low. The top is no stationary point: DFT relaxed it with its reacting coordinates held where PET-MAD's path was highest, and with springs on any other bond within the adsorbate that was about to part. ", "reaction_energy_eV": {"rev-vdW-DF2": -0.58, "r²SCAN+rVV10": -0.48, "optB88-vdW": -0.48, "RPBE": -0.11, "range": "0.47 eV, 114% of their mean size (0.10 eV without RPBE)", "signs": "agree"}, "in_rev-vdW-DF2": {"apart": {"Zr(CH3)2Cp2*": "C to 1 Al", "H*": "H to 2 Al", "Zr(CH3)2(Cp)*": "Zr to 5 Al; C to 1 Al (×2)", "CpH*": "C to 1 Al (×2)"}, "at_the_top": {"bonds_to_the_slab_Å": {"C6–Al(s)": [2.12], "C10–Al(s)": [2.2], "H30–Al(s)": [1.84, 1.92], "H30–Zr(s)": [2.13]}, "own_bonds_Å": {"Zr1–C2": 2.24, "Zr1–C6": 2.51, "Zr1–H8": 2.25, "Zr1–C10": 2.68, "C10–C12": 1.43, "C12–C14": 1.4, "C14–C16": 1.41, "Zr1–C18": 2.54, "C10–C18": 1.48, "C16–C18": 1.41, "Zr1–C20": 2.5, "Zr1–C22": 2.47, "C20–C22": 1.42, "Zr1–C24": 2.47, "C22–C24": 1.43, "Zr1–C26": 2.5, "C24–C26": 1.42, "Zr1–C28": 2.52, "C20–C28": 1.42, "C26–C28": 1.42}, "bader_charge_e": -1.34, "bader_charges_e": {"Zr1": 1.91, "C2": -0.47, "C6": -0.72, "C10": -0.51, "C12": -0.06, "C14": -0.03, "C16": -0.04, "C18": -0.28, "C20": -0.15, "C22": -0.16, "C24": -0.14, "C26": -0.15, "C28": -0.15}, "work_function_eV": {"clean": 4.21, "with_it": 3.6}, "d_band_centre_of_the_bonded_atoms_when_clean_eV": 1.24, "largest_move_of_a_slab_atom_Å": 0.21, "wavenumbers_cm-1": "34 40 54 58 63 68 81 91 101 117 152 163 167 172 193 205 250 270 276 287 323 374 420 469 532 540 587 596 598 674 693 719 741 749 760 793 800 809 814 817 830 831 844 876 883 891 896 921 954 979 1006 1009 1042 1053 1057 1057 1058 1093 1118 1120 1217 1250 1282 1300 1328 1349 1356 1359 1370 1379 1405 1422 1426 1443 2714 2882 2895 2957 2963 2984 2999 3063 3104 3106 3114 3117 3130 3136 3139 3157", "structure_Å": "Zr1 0.00 0.00 3.33; C2 1.71 0.25 4.77; H3 1.68 1.14 5.42; H4 1.73 -0.64 5.42; H5 2.65 0.27 4.19; C6 0.65 2.09 2.11; H7 1.58 1.54 2.34; H8 -0.18 1.49 1.66; H9 0.36 2.82 2.88; C10 1.46 -1.75 1.92; H11 1.54 -0.71 1.55; C12 2.58 -2.43 2.50; H13 3.61 -2.10 2.39; C14 2.11 -3.48 3.28; H15 2.73 -4.20 3.81; C16 0.70 -3.47 3.27; H17 0.04 -4.21 3.72; C18 0.25 -2.38 2.48; H19 -0.76 -2.33 2.03; C20 -2.46 -0.34 3.65; H21 -2.99 -0.96 2.92; C22 -1.80 -0.80 4.82; H23 -1.76 -1.83 5.17; C24 -1.21 0.33 5.46; H25 -0.65 0.31 6.39; C26 -1.51 1.47 4.68; H27 -1.19 2.49 4.89; C28 -2.27 1.06 3.56; H29 -2.64 1.70 2.75; H30 2.13 -3.79 0.24; Al(s) 1.12 2.86 0.19; Al(s) 1.23 -2.16 -0.23; Zr(s) 1.38 -4.85 -1.45; Al(s) 3.87 -3.79 -0.35"}}, "notes": ["Zr(CH3)2Cp2* is taken as it lands from the gas, with no full bond from its Zr to the slab. A form with one may be much lower, and may be the one in which it lands on another face.", "Whatever has over nine atoms other than H is in a wider cell than the rest. Each energy is taken against its own cell's clean slab."], "run_times": ["a search for a fragment's poses with the learned potential PET-MAD (169 atoms): 1,990 s on 16 vCPUs (AMD EPYC).", "a search for a step's saddles with the learned potential PET-MAD, 2 runs (170 atoms): 6,918 to 8,210 s each on 16 vCPUs (AMD EPYC, Intel Xeon).", "rev-vdW-DF2 search for a saddle and its ends in our DFT code, with the learned potential PET-MAD choosing the steps (170 atoms): 15,779 s on 16 vCPUs (AMD EPYC).", "rev-vdW-DF2 relaxation of a slab in our DFT code (140 atoms): 65 s on 16 vCPUs (AMD EPYC).", "rev-vdW-DF2 single point on a slab in our DFT code, with a search for lower electronic states, 3 runs (140 to 170 atoms): 54 to 2,800 s each on 16 vCPUs (AMD EPYC, Intel Xeon).", "r²SCAN+rVV10 single point on a slab in our DFT code, with a search for lower electronic states, 2 runs (140 to 170 atoms): 318 to 351 s each on 16 vCPUs (Intel Xeon).", "optB88-vdW single point on a slab in our DFT code, with a search for lower electronic states, 2 runs (140 to 170 atoms): 87 to 191 s each on 16 vCPUs (Intel Xeon).", "RPBE single point on a slab in our DFT code, with a search for lower electronic states, 2 runs (140 to 170 atoms): 33 to 120 s each on 16 vCPUs (AMD EPYC, Intel Xeon).", "searches for saddles and their ends with a learned potential, and not DFT (170 atoms): 29 s on one shared H100.", "rev-vdW-DF2 relaxation of a held top in our DFT code, with the learned potential PET-MAD choosing the steps (170 atoms): 361 s on 16 vCPUs (AMD EPYC).", "a run of our DFT code that needed more memory, 6 runs (170 atoms): 1,432 to 28,207 s each on 16 vCPUs (Intel Xeon).", "rev-vdW-DF2 search for a saddle and its ends in our DFT code, with the learned potential PET-MAD choosing the steps (170 atoms): 18,618 s on 32 vCPUs (Intel Xeon).", "rev-vdW-DF2 force constants of an adsorbate by finite differences in our DFT code, 5 runs (170 atoms): 1,086 to 1,853 s each on 32 vCPUs (AMD EPYC, Intel Xeon)."]}